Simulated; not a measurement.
{"formula": "Sc6SiSe5", "space_group": "C2/m", "property": "phonon-limited electrical resistivity", "method": {"name": "Harmonic phonons and their coupling to the electrons by linear response in r²SCAN, without spin–orbit coupling, and then the Boltzmann equation, whose result our own script scales to the converged plasma energy", "program": "dft", "known_error": "In our tests it gave 0.35 to 1.6 times the measured resistivities of 37 compounds, and typically 0.85 times."}, "notes": ["The mesh of phonons stands for a supercell 12 Å wide. The electrons' smearing of 0.4 eV, with which the phonons were calculated, can hide a weak charge-density wave. For the sums over the Fermi surface, the phonons and their coupling were interpolated onto a much denser mesh.", "The resistivity that is given without an axis is the inverse of the conductivity's mean over directions, the mean free path is a mean too, and the plasma energy a root mean square.", "The wire is a square one along the best of three directions at right angles, whose walls scatter every electron diffusely. Wires in other directions may differ: in our two tests on cubic metals, they gave up to 7% more in NiAl, and about twice as much in ReO₃.", "Spin fluctuations are left out, and if they are strong here they would add to the resistivity.", "In our tests on 20 superconductors, λ in r²SCAN was typically 1.5 times the value inferred from experiment."], "caution": "Some of these results are doubtful; see the notes after them.", "structure": {"cell": {"a": 6.697, "b": 11.611, "c": 6.709, "beta": 109.38}, "sites": [["Sc", "4i", 0.236, 0, 0.7616], ["Sc", "8j", 0.2371, 0.1576, 0.2388], ["Si", "2a", 0, 0, 0], ["Se", "2d", 0, 0.5, 0.5], ["Se", "4g", 0, 0.3337, 0], ["Se", "4h", 0, 0.1707, 0.5]], "relaxed_in": "r²SCAN", "starting_structure": "a calculated one from the Alexandria database"}, "values": {"resistivity_300K_microohm_cm": 29, "principal_resistivity_300K_microohm_cm": [25, 29, 34], "directions_of_principal_resistivity": ["at 54° to a", "along b", "at 35° to c"], "resistivity_rise_300K_percent_per_K": 0.37, "resistivity_77K_microohm_cm": 3.8, "resistivity_of_8nm_wire_along_best_of_three_axes_300K_microohm_cm": 52, "current_weighted_mean_free_path_300K_nm": 6.4, "drude_lifetime_300K_fs": 12, "electronic_thermal_conductivity_by_wiedemann_franz_300K_W_per_m_K": 25, "plasma_energy_eV": 3.7, "principal_plasma_energy_eV": [3.4, 3.7, 4.0], "directions_of_principal_plasma_energy": ["at 35° to c", "along b", "at 54° to a"], "root_mean_square_fermi_speed_1e6_m_per_s": 0.46, "states_of_both_spins_at_fermi_level_per_eV_per_atom": 0.51, "electron_phonon_coupling_lambda": 0.3, "transport_electron_phonon_coupling": 0.35, "phonon_energy_below_which_half_of_the_transport_coupling_lies_meV": 21, "phonon_energy_below_which_half_of_the_resistivity_at_77K_lies_meV": 17}, "ground_state": {"method": "r²SCAN", "program": "dft", "energy_above_hull_meV_per_atom": 0, "magnetic_order": "none"}, "notes_on_the_results": {"notes": ["In μΩ cm, the resistivity is 1207 times the transport coupling, λ_tr, over the square of the plasma energy in eV, times 0.94 for how fully 300 K excites the phonons, and times 0.98 for the rest: the current favours the states that scatter least, and the bands change within kT of the Fermi level. The rise with temperature and the value at 77 K are by Ziman's formula, which at 77 K lay 10 to 80% above the full Boltzmann equation in our tests.", "The mean free path isn't scaled to the converged plasma energy, and its convergence with the mesh for the Fermi surface wasn't checked. With an eighth of the points on the mesh for the Fermi surface, the resistivity comes out 1% lower, and the wire's differs by 1%. The full mesh's density of states is within 3% of the converged one. The phonons' own mesh wasn't refined. At q = (0, 1, 0), q = (0, 1, 0.5), q = (0.5, 0.5, 0) and q = (0.5, 0.5, −0.5) in the reciprocal axes of the cell that is given, where a distortion would double the primitive cell, the phonons are merely interpolated, so an instability there could be missed."]}, "run_times": {"this_property": ["r²SCAN single point, 2 runs (12 atoms): 9 s (36 k-points) and 52 s (420 k-points) on 4 vCPUs (Intel Xeon 6975P-C).", "r²SCAN relaxation (12 atoms, 180 k-points, 3 steps): 23 s on 4 vCPUs (AMD EPYC 9R45).", "r²SCAN DFPT electron–phonon coupling with its ground state, Boltzmann resistivity and Eliashberg equations (12 atoms, 162 k-points, 6-point q-mesh, 3,072-point fine k- and q-mesh): 2.0 h on 60 vCPUs (Intel Xeon).", "Together these used 118 vCPU-hours."]}}